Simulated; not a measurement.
{"formula": "LaAlSi2", "space_group": "P-3m1", "property": "Bader charges", "method": {"name": "r²SCAN, with Bader's analysis of the density", "program": "our DFT code", "known_error": "In our tests on over 100 crystals, our DFT code's and VASP's mean charges of an element differed by 0.01 e in the median, and by about 0.3 e at most, in perchlorates, where our DFT code's match a calculation with all the electrons."}, "notes": ["Sites are numbered by element in the order of the structure's list, and are given only where an element's atoms differ by 0.05 e or more.", "A Bader charge is not an oxidation state: in a salt it's usually smaller, and in an alloy it also counts how the atoms share the space.", "Our own script averages the atoms' charges, and gives any maximum of the density on a bond between two like atoms of a non-metal or metalloid to those atoms.", "Electrons between the atoms, as in an electride, count as an atom's unless the density has a maximum there."], "structure": {"cell": {"a": 4.173, "c": 11.534}, "sites": [["La", "2c", 0, 0, 0.1833], ["Al", "2d", "1/3", "2/3", 0.4196], ["Si", "2d", "1/3", "2/3", 0.0053], ["Si", "2d", "1/3", "2/3", 0.6409]], "relaxed_in": "r²SCAN", "starting_structure": "a measured one from the Crystallography Open Database"}, "values": {"mean_charges_e": {"La": 1.42, "Al": 1.82, "Si": -1.62}, "charges_of_unlike_sites_e": {"Si1": -0.77, "Si2": -2.46}, "mean_basin_volumes_Å3": {"La": 22.9, "Al": 8.5, "Si": 27.8}}, "ground_state": {"method": "r²SCAN", "program": "our DFT code", "energy_above_hull_meV_per_atom": 0, "magnetic_order": "none"}, "run_times": {"this_property": ["Our DFT code, r²SCAN single point with Bader charges (8 atoms, 576 k-points): 17 s on 4 vCPUs (Intel Xeon)."]}}